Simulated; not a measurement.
{"formula": "Ba4SnBi", "space_group": "I4_1/amd", "property": "band gap", "method": {"name": "HSE06, without phonons or spin–orbit coupling", "program": "dft", "known_error": "In our tests HSE06 closed several narrow gaps, of up to 0.3 eV, and an optical one of 0.75 eV. A zero can also be false where the real crystal has a lower symmetry."}, "caution": "The crystal's structure or ground state is in some doubt; see the notes after the results.", "values": {"band_gap_eV": 0.0}, "structure": {"origin_choice": 2, "cell": {"a": 8.401, "c": 16.807}, "sites": [["Ba", "16f", 0.2441, 0, 0], ["Sn", "4a", 0, 0.75, 0.125], ["Bi", "4b", 0, 0.25, 0.375]], "relaxed_in": "r²SCAN", "starting_structure": "a calculated one from the Alexandria database"}, "ground_state": {"method": "r²SCAN", "program": "dft", "energy_above_hull_meV_per_atom": 31, "band_gap_eV": 0.0, "band_gap_with_spin_orbit_eV": 0.0, "magnetic_order": "ferromagnetic"}, "notes_on_the_results": {"notes": ["It isn't counted as a half-metal in HSE06: the minority spin has a gap of 0.95 eV, but the Fermi level lies at or beyond its upper edge.", "The remaining notes are on the crystal's structure and ground state.", "DFT often gives a metal weak moments that the real one lacks, so this one's may not be real."]}, "run_times": {"this_property": ["HSE06 single point with band energies (12 atoms, 32 k-points, bands at 5 k-points, spin-polarised): 52 s on 32 vCPUs (AMD EPYC)."]}}